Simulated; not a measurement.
{"formula": "Sr2LaPt4Ga3", "space_group": "P-4m2", "property": "Bader charges", "method": {"name": "r²SCAN, with Bader's analysis of the density", "program": "our DFT code", "known_error": "In our tests on over 100 crystals, our DFT code's and VASP's mean charges of an element differed by 0.01 e in the median, and by about 0.3 e at most, in perchlorates, where our DFT code's match a calculation with all the electrons."}, "notes": ["Sites are numbered by element in the order of the structure's list, and are given only where an element's atoms differ by 0.05 e or more.", "A Bader charge is not an oxidation state: in a salt it's usually smaller, and in an alloy it also counts how the atoms share the space.", "Our own script averages the atoms' charges, and gives any maximum of the density on a bond between two like atoms of a non-metal or metalloid to those atoms.", "Electrons between the atoms, as in an electride, count as an atom's unless the density has a maximum there.", "The values leave out spin–orbit coupling."], "structure": {"cell": {"a": 4.476, "c": 11.047}, "sites": [["Sr", "2g", 0, 0.5, 0.2791], ["La", "1a", 0, 0, 0], ["Pt", "1c", 0.5, 0.5, 0.5], ["Pt", "1d", 0, 0, 0.5], ["Pt", "2g", 0, 0.5, 0.8403], ["Ga", "1b", 0.5, 0.5, 0], ["Ga", "2g", 0, 0.5, 0.6115]], "relaxed_in": "r²SCAN", "starting_structure": "a calculated one from the Alexandria database"}, "values": {"mean_charges_e": {"Sr": 1.43, "La": 1.37, "Pt": -1.28, "Ga": 0.29}, "charges_of_unlike_sites_e": {"Pt1": -1.03, "Pt2": -1.05, "Pt3": -1.52, "Ga1": -0.08, "Ga2": 0.48}, "mean_basin_volumes_Å3": {"Sr": 18.8, "La": 21.7, "Pt": 27.8, "Ga": 16.9}}, "ground_state": {"method": "r²SCAN", "program": "our DFT code", "energy_above_hull_meV_per_atom": 97, "magnetic_order": "none"}, "run_times": {"this_property": ["Our DFT code, r²SCAN single point with Bader charges (10 atoms, 384 k-points): 33 s on 4 vCPUs (AMD EPYC)."]}}